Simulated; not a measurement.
{"formula": "PtTiS4", "space_group": "P2/m", "property": "refractive index and optical absorption", "method": {"name": "r²SCAN+rVV10 by independent particles, moved to HSE06's gap, without excitons, local fields, phonons or spin–orbit coupling", "program": "dft", "known_error": "In our tests on 54 crystals with direct gaps over 1.2 eV, it missed the refractive index measured below the gap by 3% on average, while Abbe numbers were about a quarter too high, and absorption near the edge was often only half the measured."}, "notes": ["Local fields would lower the index and the absorption most for light polarised perpendicular to its layers. In our tests on four layered semiconductors, that index less the one within the layers was 0.2 to 0.6 too high, so a large birefringence may be half the real one, and a small one many times too small or of the wrong sign. If p, d or f levels of Pt form a band edge, spin–orbit coupling mixes them, which can brighten a weak or forbidden transition, though not one that parity forbids.", "The onsets share the error of HSE06's gap. In our tests on nine compounds of Pd, Pt or Ir without moments, none an oxide, fluoride or chloride, HSE06 missed the measured gap by 0.3 eV on average, either way."], "caution": "Some of these results are doubtful; see the notes after them.", "values": {"refractive_index_at_long_wavelengths": 3.68, "electronic_permittivity": 13.6, "refractive_index_at_589_nm": 3.31, "refractive_index_at_589_nm_by_polarisation": {"along b": 2.5, "at 42° from c": 3.59, "at 41° from a": 3.74}, "birefringence_at_long_wavelengths": 0.882, "birefringence_at_589_nm": 1.247, "abbe_number": null, "onset_of_direct_absorption_at_1_per_μm_eV": 1.35, "onset_above_band_gap_eV": 0.15, "onset_of_direct_absorption_at_10_per_μm_eV": 1.46, "direct_absorption_at_589_nm_per_μm": 26, "efficiency_of_an_ideal_solar_cell_0.5_μm_thick_by_direct_absorption_percent": 28.9}, "structure": {"cell": {"a": 5.841, "b": 3.485, "c": 5.698, "beta": 88.66}, "sites": [["Pt", "1a", 0, 0, 0], ["Ti", "1e", 0.5, 0.5, 0], ["S", "2m", 0.3298, 0, 0.2475], ["S", "2n", 0.1619, 0.5, 0.7609]], "relaxed_in": "r²SCAN+rVV10", "starting_structure": "a calculated one from the Open Quantum Materials Database"}, "ground_state": {"method": "r²SCAN+rVV10", "program": "dft", "energy_above_hull_meV_per_atom": 79, "magnetic_order": "none"}, "notes_on_the_results": {"notes": ["Every transition is moved up by 0.50 eV, which makes the least direct gap 1.29 eV, as in HSE06. The band gap in HSE06 is 1.19 eV, and without phonons nothing is absorbed between the two.", "The transition across r²SCAN+rVV10's least direct gap, at Γ, is weak: its Kane energy 2|p|²/m is 0.13 eV, as a mean over polarisations. The first transition at that point whose mean Kane energy is 1 eV or more lies 2.21 eV higher.", "The polarisations' onsets lie close together: their spread, from where one reaches 1 per μm to where all do, is 0.08 eV.", "Up to 8 eV, the mean ε₂, smoothed by 0.1 eV, has peaks of 18 at 1.7 eV, 14 at 3.4 eV and 13 at 4.6 eV.", "Light of 589 nm lies above the direct gap, so the index there is the real part of a complex one, which we haven't tested and which can change fast with the wavelength. The mean index rises by 0.4072 from 656 to 486 nm, for an Abbe number of 5.7, which doesn't count, since the crystal absorbs at or near those wavelengths.", "Sunlight (AM1.5G) offers 40.3 mA/cm² above the band gap of 1.19 eV, of which a film 500 nm thick on a mirror, with no reflection at its front, absorbs 35.0 by direct transitions. With only the radiative loss of a perfect absorber with that gap, a film's efficiency would be 28.9%.", "The remaining notes are on the crystal's structure and ground state.", "The crystal's relaxation moved far from the starting structure.", "At its size, the gap in r²SCAN+rVV10 is typically 20 to 40% too narrow, by our tests, and can be under half the real one."]}, "run_times": {"this_property": ["HSE06 single point with band energies (6 atoms, 128 k-points, bands at 9 k-points): 16 s on 16 vCPUs (AMD EPYC).", "r²SCAN+rVV10 single point with independent-particle optics (6 atoms, 252 k-points, 63-point k-mesh for the optics, 61 bands, k·p interpolation between the k-points): 36 s on 4 vCPUs (AMD EPYC).", "r²SCAN+rVV10 single point with independent-particle optics (6 atoms, 252 k-points, 1 k-point for the optics, 20 empty bands): 20 s on 4 vCPUs (AMD EPYC).", "Together these used 8.0 vCPU-minutes."]}}